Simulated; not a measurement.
{"formula": "Rb2NaCrF6", "space_group": "Fm-3m", "property": "lattice thermal conductivity", "of": {"temperature_K": 300}, "method": {"name": "the phonons' Boltzmann equation with three-phonon, four-phonon and isotope scattering but none by spins, and wave-like tunnelling between branches, on forces from r²SCAN+U", "program": "The DFT code, phono3py 4.13 and FourPhonon 1.3, with our own scripts for the force constants", "known_error": "In our test of r²SCAN near 300 K on 7 crystals with such strongly damped phonons, it was typically a factor of 1.4 from the measured value, and mostly too low. None of those was a metal or a magnet, or held hydrogen."}, "notes": ["The conductivity is a mean over directions, for the perfect lattice as it is at 0 K, whether or not that survives to this temperature.", "The force constants were fitted to the forces in 52 randomly displaced supercells, with Born charges found by perturbation theory with PBEsol+U, on the crystal as relaxed in that, with a U of 2.8 eV on Cr.", "The forces are those of the ferromagnetic state that was calculated, at 0 K. Heat that the spins carry is left out, and so is their scattering of phonons. That scattering would lower the lattice's part, above all where the spins are disordered. In our test at 300 K, MnF₂, MnO and MnTe, and NiO and Fe₂O₃ with a U, came out at 0.7 to 1.4 times their measured conductivities, but Cr₂O₃ at 3.4 times.", "The strongest bonds set the cubic forces' share, which says little of a loosely held atom.", "The carriers' medians are weighted by the heat that each mode carries, and that of the free path needn't be the product of the other two. These medians follow whichever modes still carry the heat, so more scattering can raise them.", "Branches are counted from the lowest at each wavevector.", "The phonons' mesh has 729 wavevectors, and a listed mode's share of the heat is that of all its equivalent wavevectors together. The modes nearest Γ also stand for the longer waves that the mesh misses, so their shares, and those of the lowest frequencies, depend on the mesh. The four-phonon rates are sampled at random, so the lifetime and share of a mode that is scattered mostly that way can be far off.", "Tunnelling between branches is in the conductivity, and is left out of the shares of the heat and of the medians.", "The heat capacity and the diffusivity too are the vibrations' alone.", "Wavevectors q are in the reciprocal axes of the conventional cell.", "The remaining notes are on the crystal's structure and ground state.", "In our tests on five chlorides and bromides, the gap in r²SCAN with a U was up to 1.5 eV too narrow. We have tested no fluoride, whose gap may be several eV too narrow.", "r²SCAN+U can choose the wrong magnetic order, or give one to a crystal that really has none."], "caution": "Some of these results are doubtful; see the notes after them.", "values": {"conductivity_W_per_m_K": 2.6, "isotopically_pure_conductivity_W_per_m_K": 2.6, "conductivity_in_100_nm_grains_W_per_m_K": 2.0, "frequency_below_which_heat_is_carried_in_100_nm_grains_cm-1": {"50%": 56, "90%": 211}, "percent_of_heat_by_the_lowest_three_branches_in_100_nm_grains": 81, "lattice_thermal_diffusivity_mm2_per_s": 1.1, "isochoric_heat_capacity_MJ_per_m3_K": 2.45, "heat_carriers": {"median_free_path_nm": 22, "median_speed_km_per_s": 2.4, "median_lifetime_ps": 9.5, "percent_of_heat_capacity_that_carries_half_the_heat": 1.0}, "frequency_below_which_heat_is_carried_cm-1": {"50%": 54, "90%": 124}, "percent_of_heat_by_frequency_cm-1": {"0 to 50": 47, "50 to 100": 41, "100 to 150": 5, "150 to 200": 0, "200 to 250": 2, "250 to 300": 4, "over 300": 3}, "percent_of_heat_by_branch": {"1": 27, "2": 28, "3": 30, "4": 1, "5": 1, "6": 1, "7 to 30": 12}, "modes_that_carry_the_most_heat": [{"branch": 3, "at": "q = (1/9, 1/9, 1/9)", "equivalent_wavevectors": 8, "frequency_cm-1": 35, "speed_km_per_s": 4.4, "lifetime_ps": 22, "percent_of_heat": 9.7}, {"branch": 3, "at": "q = (2/9, 0, 0)", "equivalent_wavevectors": 6, "frequency_cm-1": 40, "speed_km_per_s": 4.3, "lifetime_ps": 18, "percent_of_heat": 5.2}, {"branch": 3, "at": "q = (1/3, 1/9, 1/9)", "equivalent_wavevectors": 24, "frequency_cm-1": 63, "speed_km_per_s": 3.6, "lifetime_ps": 7.8, "percent_of_heat": 5.1}, {"branch": 3, "at": "q = (2/9, 2/9, 0)", "equivalent_wavevectors": 12, "frequency_cm-1": 55, "speed_km_per_s": 3.9, "lifetime_ps": 10, "percent_of_heat": 4.2}, {"branch": 2, "at": "q = (1/3, 1/9, 1/9)", "equivalent_wavevectors": 24, "frequency_cm-1": 38, "speed_km_per_s": 2.4, "lifetime_ps": 12, "percent_of_heat": 3.4}, {"branch": 1, "at": "q = (1/3, 1/9, 1/9)", "equivalent_wavevectors": 24, "frequency_cm-1": 38, "speed_km_per_s": 2.4, "lifetime_ps": 11, "percent_of_heat": 3.0}, {"branch": 1, "at": "q = (1/9, 1/9, 1/9)", "equivalent_wavevectors": 8, "frequency_cm-1": 21, "speed_km_per_s": 2.6, "lifetime_ps": 18, "percent_of_heat": 3.0}, {"branch": 2, "at": "q = (1/9, 1/9, 1/9)", "equivalent_wavevectors": 8, "frequency_cm-1": 21, "speed_km_per_s": 2.6, "lifetime_ps": 18, "percent_of_heat": 3.0}], "heat_capacity_weighted_anharmonic_linewidth_percent_of_frequency": 4.7, "cubic_forces_at_classical_thermal_displacements_percent_of_harmonic": 21, "four_phonon_percent_of_heat_carrying_phonons_scattering": 20, "tunnelling_percent_of_conductivity": 8}, "structure": {"cell": {"a": 8.398}, "sites": [["Rb", "8c", 0.25, 0.25, 0.25], ["Na", "4a", 0, 0, 0], ["Cr", "4b", 0.5, 0.5, 0.5], ["F", "24e", 0.2712, 0, 0]], "relaxed_in": "r²SCAN+U (U = 1 eV on Cr)", "starting_structure": "a measured one from the Crystallography Open Database"}, "ground_state": {"method": "r²SCAN+U", "program": "dft", "energy_above_hull_meV_per_atom": 0, "magnetic_order": "ferromagnetic", "kind_of_order_is_decided_in_this_method": false}, "notes_on_the_results": {"notes": ["The conductivity would be 28% higher without four-phonon scattering, and unchanged in the relaxation-time approximation.", "Our own correction for the longest sound waves, which phono3py's mesh samples poorly, gives 12% of the conductivity.", "The grains' walls are taken to scatter every phonon. The conductivity in grains includes 0.20 W/(m K) of tunnelling, which was calculated again with the walls' scattering added to the modes' widths.", "Tunnelling isn't calculated again for the mean values without four-phonon scattering and with one isotope of each element, but is held at 0.20 W/(m K).", "By the fitted force constants, the lowest optical mode at Γ is 95 cm⁻¹, with 100% of its kinetic energy on Rb; and the lowest mode of the waves that double the cell, at L, is 69 cm⁻¹, moving the atoms mostly across the wavevector, with 69% of its kinetic energy on Rb, 21% on F and 11% on Cr. A mode can be low because its atoms are heavy, so these shares needn't show which atom is held most loosely.", "At 300 K its phonons are strongly damped. Heat then also shifts their frequencies, which is left out, and can change the value by a third or more.", "A separate calculation of its harmonic spectrum, by frozen waves, found no imaginary mode at its own wavevectors.", "The remaining notes are on the crystal's structure and ground state.", "The magnetic order is undecided, since the lowest states are too close to rank with confidence.", "The gap depends on the order: in r²SCAN+U and on the same k-points, another state, with opposed spins and no net moment, has a gap that is 0.07 eV wider."]}, "run_times": {"this_property": ["Drawing of randomly displaced supercells: 2 s on 4 vCPUs (Intel Xeon).", "r²SCAN+U single point, 40 runs (spin-polarised): from 8 s (50 atoms, 4 k-points) to 20 s (50 atoms, 9 k-points) on 16 vCPUs (AMD EPYC), summing to 7.9 min.", "r²SCAN+U single point, 16 runs (spin-polarised): from 17 s (30 atoms, 2×2×2 k-mesh) to 28 s (40 atoms, 4 k-points) on 4 vCPUs (AMD EPYC), summing to 6.0 min.", "PBEsol+U single point, 2 runs (10 atoms, spin-polarised): 5 s (4×4×4 k-mesh) and 8 s (7×7×7 k-mesh) on 4 vCPUs (AMD EPYC).", "PBEsol+U relaxation (10 atoms, 4×4×4 k-mesh, spin-polarised, 5 steps): 10 s on 4 vCPUs (AMD EPYC).", "PBEsol+U single point with band energies, 3 runs (10 atoms, 7×7×7 k-mesh, spin-polarised): from 9 s (bands at 33 k-points) to 11 s (bands at 11 k-points) on 4 vCPUs (AMD EPYC), summing to 29 s.", "PBEsol+U DFPT permittivity and Born charges with their ground state (10 atoms, 4×4×4 k-mesh, further k-points of its own for the field's response, spin-polarised): 25 s on 4 vCPUs (AMD EPYC).", "phono3py and FourPhonon, phonon Boltzmann transport with three-phonon scattering and randomly sampled four-phonon processes, after a fit of force constants to given forces (10 atoms, 729 three-phonon q-points): 62 s on 16 vCPUs (AMD EPYC).", "Together these used 2.9 vCPU-hours."]}}